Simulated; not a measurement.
{"formula": "Ba2CdSbP", "space_group": "P2_1/m", "property": "Mössbauer parameters", "of": {"nucleus": "121Sb"}, "method": {"name": "r²SCAN+rVV10", "program": "dft", "known_error": "In our tests its isomer shifts missed 16 measured ones by 0.5 mm/s on average, and its quadrupole couplings missed 83 measured ones of various elements, three of them Sb's, by 10% in the median."}, "notes": ["The parameters are for atoms at rest. Velocities are for the γ ray of 37.13 keV. The coupling is eQVzz, for the ground level's tabulated quadrupole moment Q of −543 mb (Stone, IAEA, INDC(NDS)-0833, 2021).", "The isomer shift is against InSb, from the density at the nucleus by a straight line that is fitted to the measured shifts of 16 sites. In our tests that line put InSb itself at +0.47 mm/s, and not at zero. How well it ranks similar crystals hasn't been tested.", "Spin–orbit coupling is left out, which can move the gradients at and beside Sb. In our tests it moved some heavy elements' by next to nothing, and Bi's in Bi₂Se₃ by over half.", "The remaining notes are on the crystal's structure and ground state.", "Without spin–orbit coupling, a narrow gap in r²SCAN+rVV10 of a compound of Sb, Te, Hg or Tl can be too wide as well as too narrow."], "structure": {"cell": {"a": 8.009, "b": 4.708, "c": 9.767, "beta": 105.83}, "sites": [["Ba", "2e", 0.1748, 0.25, 0.3928], ["Ba", "2e", 0.2285, 0.25, 0.9689], ["Cd", "2e", 0.5189, 0.25, 0.7285], ["Sb", "2e", 0.6855, 0.25, 0.306], ["P", "2e", 0.8377, 0.25, 0.8261]], "relaxed_in": "r²SCAN+rVV10", "starting_structure": "a calculated one from the Alexandria database"}, "values": {"sites": {"Sb": {"isomer_shift_mm_per_s": 0.78, "quadrupole_coupling_mm_per_s": 4.94, "Vzz_1e21_V_per_m2": -11.3, "asymmetry": 0.63, "Vzz_axis": "at 85° to its shortest bond (to Cd)"}}}, "ground_state": {"method": "r²SCAN+rVV10", "program": "dft", "energy_above_hull_meV_per_atom": 26, "magnetic_order": "none"}, "notes_on_the_results": {"notes": ["By Löwdin's projections, Sb's valence shell holds 1.66 s and 4.21 p electrons, of which the p orbital along the axis of Vzz holds 1.46 electrons, and the two across it 1.38 each on average. These counts move charge from anions to cations, so they compare only between sites with like neighbours, and to about 0.03 electron. In our tests an imbalance of under 0.2 electron followed the gradient poorly. In a few test crystals an s electron was worth about −19 mm/s of shift, and a p electron +1."]}, "run_times": {"this_property": ["r²SCAN+rVV10 single point with electric field gradients (10 atoms, 120 k-points): 12 s on 16 vCPUs (Intel Xeon).", "r²SCAN+rVV10 single point (10 atoms, 120 k-points): 15 s on 16 vCPUs (Intel Xeon).", "Together these used 7.2 vCPU-minutes."]}}